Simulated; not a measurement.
{"formula": "Ca(OH)2", "space_group": "P-3m1", "property": "the elastic constants, and the bulk, shear and Young's moduli, in a hybrid", "method": {"name": "small strains in a hybrid, starting from the crystal as relaxed in PBE0", "program": "dft", "run_in": "PBE0", "as_run": ["The DFT code strained the relaxed crystal in PBE0. Its stresses are corrected for a coarse k-mesh by runs of r²SCAN."], "by_quantity": ["bulk modulus: PBE0, Hill's mean"], "in_general": "The crystal is strained slightly along each independent direction, in the hybrid that relaxed it and its own magnetic order. Each cell's atoms are relaxed on a coarse k-mesh, and r²SCAN's change of stress on a fine one corrects for that, except in a magnetic or correlated insulator, or where a strain nearly closes r²SCAN's gap. The moduli are Hill's means at 0 K. The DFT code relaxes the crystal and each strained cell's atoms, and gives the stresses. Our own scripts combine them and fit the constants."}, "notes": ["The DFT code strained the relaxed crystal in PBE0. Its stresses are corrected for a coarse k-mesh by runs of r²SCAN."], "caution": "Some of these results are doubtful; see the notes after them.", "values": {"bulk_modulus_in_GPa": 29, "shear_modulus_in_GPa": 19, "Young's_modulus_in_GPa": 47}, "structure": {"cell": {"a": 3.597, "c": 4.977}, "sites": [["Ca", "1a", 0, 0, 0], ["O", "2d", "1/3", "2/3", 0.2289], ["H", "2d", "1/3", "2/3", 0.4215]], "relaxed_in": "PBE0", "starting_structure": "a measured one from the Crystallography Open Database"}, "notes_on_the_results": {"notes": ["Elastic constants in GPa (atoms relaxed under strains of about 1%, x along a and y in the plane of a and b): C₁₁ = 103, C₁₂ = 31.2, C₁₃ = 5.4, C₃₃ = 28.2, C₄₄ = 8.8, C₁₄ = 0.4.", "A polycrystal, by Hill's mean: bulk modulus 28.7 GPa, shear modulus 19.1 GPa, Young's modulus 46.8 GPa, Poisson's ratio 0.23. The crystal is so anisotropic that the mean is only a rough guide, since Reuss's and Voigt's bounds put the bulk modulus between 22.1 and 35.3 GPa and the shear modulus between 14.7 and 23.5 GPa.", "Held at the hybrid's lattice and not its own, and with its atoms relaxed, r²SCAN gives a bulk modulus of 28.8 GPa and a shear modulus of 19.4 GPa."]}, "run_times": {"this_calculation": ["r²SCAN relaxation in a fixed cell for the elastic constants, 5 runs (5 atoms, 384 k-points): from 5 s (4 steps) to 11 s (5 steps) on 4 vCPUs (AMD EPYC), summing to 44 s.", "PBE0 relaxation in a fixed cell for the elastic constants, 4 runs (5 atoms, 72 k-points, 1 step): 6 to 17 s each on 16 vCPUs (Intel Xeon), summing to 45 s.", "r²SCAN single point for the elastic constants, 8 runs (5 atoms): from 1 s (72 k-points) to 3 s (384 k-points) on 4 vCPUs, summing to 14 s.", "Together these used 16 vCPU-minutes."]}}